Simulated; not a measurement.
{"formula": "YAs2O4Cl", "space_group": "P42_12", "property": "refractive index and optical absorption", "method": {"name": "r²SCAN by independent particles, moved to HSE06's gap, without excitons, local fields, phonons or spin–orbit coupling", "program": "dft", "known_error": "In our tests on 54 crystals with direct gaps over 1.2 eV, it missed the refractive index measured below the gap by 3% on average, while Abbe numbers were about a quarter too high, and absorption near the edge was often only half the measured."}, "notes": ["Coordinates of k are in the reciprocal axes of the conventional cell.", "The remaining notes are on the crystal's structure and ground state.", "The gap in r²SCAN is typically 20 to 30% too narrow, by our tests."], "structure": {"cell": {"a": 7.68, "c": 8.17}, "sites": [["Y", "2a", 0, 0, 0], ["Y", "2c", 0, 0.5, 0.0581], ["As", "8g", 0.1703, 0.251, 0.7146], ["O", "8g", 0.0464, 0.739, 0.8328], ["O", "8g", 0.0945, 0.2389, 0.1455], ["Cl", "2b", 0, 0, 0.5], ["Cl", "2c", 0, 0.5, 0.4427]], "relaxed_in": "r²SCAN", "starting_structure": "a guess, made by putting other elements into another crystal's structure, and relaxing or resizing it with learned potentials"}, "values": {"refractive_index_at_long_wavelengths": 2.09, "electronic_permittivity": 4.36, "refractive_index_at_589_nm": 2.15, "refractive_index_at_589_nm_by_polarisation": {"across c": 2.17, "along c": 2.1}, "birefringence_at_long_wavelengths": 0.063, "birefringence_at_589_nm": 0.072, "abbe_number": 25, "onset_of_direct_absorption_at_1_per_μm_eV": 4.37, "onset_above_band_gap_eV": 0.07, "onset_of_direct_absorption_at_10_per_μm_eV": 4.63, "direct_absorption_at_589_nm_per_μm": 0, "efficiency_of_an_ideal_solar_cell_0.5_μm_thick_by_direct_absorption_percent": 0.0}, "ground_state": {"method": "r²SCAN", "program": "dft", "energy_above_hull_meV_per_atom": 0, "magnetic_order": "none"}, "notes_on_the_results": {"notes": ["Every transition is moved up by 0.76 eV, which makes the least direct gap 4.35 eV, as in HSE06. The band gap in HSE06 is 4.31 eV, and without phonons nothing is absorbed between the two.", "The transition across r²SCAN's least direct gap, at a point near k = (0, 0, 0.4), is weak: its Kane energy 2|p|²/m is 0.48 eV, as a mean over polarisations (0.72 across c and 0.00 along c). The first transition at that point whose mean Kane energy is 1 eV or more lies 0.82 eV higher.", "Some polarisation reaches 1 per μm at 4.36 eV, and at 4.53 eV all of them do, a spread of 0.17 eV. By axis, it is first reached at 4.36 eV across c and 4.53 eV along c.", "Up to 11 eV, the mean ε₂, smoothed by 0.1 eV, has a peak of 6.5 at 6.4 eV.", "The onsets share the error of HSE06's gap. In our tests on crystals other than halides to which it gave 4 to 6 eV, HSE06 missed 14 measured band gaps by 0.4 eV on average, nearly always too narrow, and 28 edges of absorption by as much, either way."]}, "run_times": {"this_property": ["HSE06 single point with band energies (32 atoms, 3×3×3 k-mesh, bands at 7 k-points): 97 s on 16 vCPUs (Intel Xeon).", "r²SCAN single point with independent-particle optics (32 atoms, 36 k-points, 18-point k-mesh for the optics, 265 bands, k·p interpolation between the k-points): 2.6 min on 4 vCPUs (Intel Xeon).", "r²SCAN single point with independent-particle optics (32 atoms, 36 k-points, 1 k-point for the optics, 77 empty bands): 62 s on 4 vCPUs (Intel Xeon).", "Together these used 40 vCPU-minutes."]}}